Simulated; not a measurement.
{"formula": "Mn5GeSi2", "space_group": "Amm2", "property": "magnetic ground state among collinear orders", "method": {"name": "r²SCAN", "program": "dft", "known_error": "On metals of V to Ni other than oxides and halides in our tests, it told rightly whether a magnet has a net moment or is an antiferromagnet in 82 of 96, made strong magnets' net moments 14% too large on average, and gave moments to 13 of 22 that have no magnetic order. Its competing phases and elements may have used one too. Put on one zero, their energies agreed within 0.13 meV per atom in nine of ten, but about one magnetic run in fifty ended in another state."}, "notes": ["The moments are spins alone, and a site's is that within a sphere whose radius is about 0.4 of its atom's shortest bond.", "A label such as Mn1 counts that element's sites, in the structure's order.", "Moments that are too large can reverse the polarisation's sign, as they do in iron.", "In our tests r²SCAN made most magnetic metals' net moments too large, a few by over half. A weak moment can be several times too large, and even a large one may not be real.", "r²SCAN's large moments on Mn made several metals' volumes over 5% too large in our tests."], "caution": "Some of these results are doubtful; see the notes after them.", "structure": {"cell": {"a": 4.881, "b": 12.17, "c": 7.033}, "sites": [["Mn", "2a", 0, 0, 0.0072], ["Mn", "2b", 0.5, 0, 0.5], ["Mn", "4d", 0, 0.1183, 0.3792], ["Mn", "4e", 0.5, 0.1208, 0.1332], ["Mn", "8f", 0.253, 0.1649, 0.7528], ["Ge", "4d", 0, 0.1992, 0.0558], ["Si", "2a", 0, 0, 0.6557], ["Si", "2b", 0.5, 0, 0.8557], ["Si", "4e", 0.5, 0.1988, 0.4518]], "relaxed_in": "r²SCAN", "starting_structure": "a calculated one from the Materials Project"}, "values": {"magnetic_order": "ferromagnetic", "kind_of_order_is_decided_in_this_method": true, "net_moment_μB_per_formula_unit": 14.34, "magnetisation_T": 1.6, "site_moments_μB": {"Mn1": 3.28, "Mn2": 3.28, "Mn3": 3.32, "Mn4": 3.31, "Mn5": 2.43, "Ge": -0.16, "Si1": -0.18, "Si2": -0.18, "Si3": -0.18}, "spin_polarisation_at_fermi_level_percent": -7, "list_of_orders": [{"order": "parallel spins", "energy_meV_per_magnetic_atom": 0}, {"order": "spins opposed in none of the Mn2–Mn5 pairs at 2.94 Å, none of the Mn2–Mn3 pairs at 2.96 Å, none of the Mn1–Mn5 pairs at 2.96 Å and half of the Mn4–Mn5 pairs at 2.99 Å", "energy_meV_per_magnetic_atom": 36}, {"order": "spins opposed in none of the Mn2–Mn5 pairs at 2.94 Å, none of the Mn2–Mn3 pairs at 2.96 Å, all of the Mn1–Mn5 pairs at 2.96 Å and none of the Mn4–Mn5 pairs at 2.99 Å", "energy_meV_per_magnetic_atom": 54}]}, "ground_state": {"method": "r²SCAN", "program": "dft", "energy_above_hull_meV_per_atom": 9}, "notes_on_the_results": {"notes": ["By their coarse meshes of k-points, the list's energies can be several meV off.", "The polarisation is averaged over about 0.1 eV, and is negative since it favours the minority spin.", "This is the lowest state found from 40 collinear starts. The list's distances and energies, per Mn, are from rougher runs with fewer k-points, on the structure relaxed from parallel spins. With the two compared states relaxed and with the full k-points, the best other state lies 32 meV per Mn higher. The list leaves out further states, from +60 up."]}}